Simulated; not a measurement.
{"material": "amorphous Zn₀.₇Hf₀.₃O₁.₃ on 4H-SiC", "family": "amorphous insulators on GaN and silicon carbide", "design": {"channel": "4H-SiC", "host": "Zn", "guest": "Hf", "share": 0.3, "nitrogen": 0}, "what": "one cell of amorphous Zn₀.₇Hf₀.₃O₁.₃", "formula": "Hf16Zn37O69", "method": "Quenched from the melt with the learned potential PET-MAD, which also gave the vibrations, and relaxed with its cell in r²SCAN (our DFT code). The gap with vibrations is from one snapshot, so its difference from the gap at rest is noisy. A gap is at Γ. It passes over one filled level for every 20 anions, and up to as many empty ones that are spread over fewer than ten atoms. The optical permittivity is from r²SCAN in VASP.", "check_against_measurements": {"summary": "Barriers for holes were compared with 18 photoemission values from three groups, mostly of simple oxides on GaN. A change of insulator within one group's values was 0.63 eV off, against 1.03 eV for predicting no change, but among the metal oxides alone it was hardly better than predicting no change. Barriers for electrons failed the same check (1.6 eV off, no better than no change), and oxynitrides, the interface's own dipole and the other properties are unchecked.", "properties": {"barrier for holes": {"bar": "missed, with an error in a change of 0.63 eV, where 0.5 was allowed and predicting no change gives 1.03", "least_change_taken_as_resolved": "0.65 eV"}}, "failed": {"barrier for electrons": "an error in a change of 1.63 eV, against a bar of 0.50 and 1.60 for predicting no change"}}, "known_limit": "Against 12 measured cases on GaN and SiC, ten of this method's conduction edges were within about 0.8 eV, as often high as low. MgO's was about 3 eV too low, and that of an oxide of Al and Ti 1.5 eV too high. So a change in the barrier for electrons between insulators was no better than predicting none.", "caveats": ["By our own rule, a cell is partly crystallised if its cations' strongest Bragg peak is over half a perfect crystal's. Glassy ones have 0.15 to 0.4 of it, and some lie between.", "The hybrid's gaps of these glasses can miss those of real films by about 2 eV either way. Silica's is 9.9 eV against a measured 8.9 (Afanas'ev and Stesmans, 2000), and MgO's barriers on GaN are 2.3 eV for holes and 0.1 for electrons, against a measured 1.2 and 2.8 (Supardan and colleagues, 2019)."], "quench_ps": 15.0, "partly_crystallised": false, "density_g_cm3": 6.829, "optical_permittivity_zz": 3.987, "gap_ev": {"r2scan": 2.577, "hse06": 3.779, "dielectric_dependent_pbe0": 4.52, "dielectric_dependent_pbe0_with_vibrations": 4.279}, "cations": {"Hf": {"anions_around": 5.875, "median_bond_angstrom": 2.072}, "Zn": {"anions_around": 3.919, "median_bond_angstrom": 1.974}}, "largest_force_left_ev_angstrom": 0.046, "structure_from_learned_potential": {"lattice_angstrom": [[11.564, 0.0, 0.0], [0.0, 11.564, 0.0], [0.0, 0.0, 11.564]], "sites_fractional": [["Zn", 0.7939, 0.7631, 0.9582], ["O", 0.3488, 0.3977, 0.9337], ["O", 0.4912, 0.0954, 0.8238], ["O", 0.8832, 0.1461, 0.8763], ["O", 0.9084, 0.6445, 0.9703], ["O", 0.7032, 0.663, 0.1758], ["O", 0.2917, 0.1943, 0.7648], ["Zn", 0.2113, 0.9558, 0.2838], ["O", 0.6396, 0.7276, 0.9181], ["Zn", 0.3502, 0.0772, 0.4651], ["O", 0.6594, 0.5072, 0.4018], ["O", 0.752, 0.4204, 0.1229], ["O", 0.0003, 0.3132, 0.7695], ["O", 0.5467, 0.8399, 0.1766], ["Zn", 0.5601, 0.1976, 0.6344], ["O", 0.5851, 0.2757, 0.9635], ["Zn", 0.9739, 0.0544, 0.2344], ["Zn", 0.7107, 0.3634, 0.4649], ["Zn", 0.0548, 0.6655, 0.9084], ["Zn", 0.7684, 0.7102, 0.5335], ["O", 0.8556, 0.896, 0.8583], ["Zn", 0.9849, 0.8303, 0.109], ["Zn", 0.3731, 0.717, 0.6714], ["Hf", 0.0589, 0.7143, 0.6248], ["Zn", 0.9782, 0.2688, 0.9397], ["Zn", 0.2426, 0.0711, 0.0326], ["Hf", 0.4199, 0.2548, 0.8806], ["O", 0.2092, 0.2641, 0.2277], ["O", 0.5844, 0.0786, 0.1898], ["Hf", 0.9078, 0.176, 0.7031], ["Hf", 0.9525, 0.4942, 0.4616], ["Zn", 0.8226, 0.8977, 0.697], ["Zn", 0.2077, 0.2567, 0.6329], ["O", 0.4666, 0.3996, 0.1799], ["Zn", 0.452, 0.9742, 0.2086], ["Zn", 0.1468, 0.14, 0.8371], ["Hf", 0.3044, 0.5606, 0.938], ["O", 0.8994, 0.4391, 0.3081], ["O", 0.6458, 0.6396, 0.6289], ["O", 0.8455, 0.389, 0.5604], ["Zn", 0.4173, 0.3338, 0.4308], ["O", 0.995, 0.5476, 0.649], ["Hf", 0.0832, 0.0203, 0.5578], ["O", 0.4504, 0.7717, 0.5304], ["Zn", 0.1027, 0.4448, 0.7466], ["O", 0.287, 0.2377, 0.4881], ["Hf", 0.8391, 0.0187, 0.9975], ["O", 0.8697, 0.6456, 0.4136], ["O", 0.6757, 0.0259, 0.9513], ["O", 0.8092, 0.8717, 0.1064], ["Zn", 0.8609, 0.4593, 0.7142], ["Zn", 0.5551, 0.9074, 0.5395], ["O", 0.0536, 0.9123, 0.255], ["Hf", 0.2357, 0.52, 0.5061], ["Hf", 0.3623, 0.0152, 0.7366], ["O", 0.3651, 0.9435, 0.3577], ["O", 0.8887, 0.7636, 0.6313], ["O", 0.0949, 0.7838, 0.7825], ["O", 0.1509, 0.0674, 0.4008], ["Zn", 0.7542, 0.535, 0.2655], ["O", 0.5123, 0.3276, 0.742], ["O", 0.0629, 0.8504, 0.5042], ["Zn", 0.1468, 0.3451, 0.0921], ["Zn", 0.6202, 0.7347, 0.7598], ["O", 0.6547, 0.7666, 0.4165], ["O", 0.3124, 0.4556, 0.3611], ["O", 0.7225, 0.1814, 0.7099], ["O", 0.2081, 0.7225, 0.9878], ["Zn", 0.8493, 0.4918, 0.9983], ["Hf", 0.7004, 0.8132, 0.2486], ["Zn", 0.372, 0.2534, 0.1828], ["O", 0.2976, 0.9491, 0.1337], ["O", 0.4136, 0.6368, 0.0673], ["O", 0.6528, 0.8956, 0.6849], ["O", 0.3908, 0.1664, 0.0378], ["Zn", 0.2491, 0.8284, 0.867], ["O", 0.1027, 0.4042, 0.4534], ["O", 0.9996, 0.6942, 0.204], ["Hf", 0.5528, 0.6211, 0.4763], ["O", 0.1441, 0.5303, 0.8767], ["Zn", 0.5997, 0.3774, 0.0924], ["O", 0.7299, 0.262, 0.3127], ["O", 0.849, 0.8775, 0.3465], ["Zn", 0.3744, 0.7779, 0.3734], ["O", 0.0407, 0.0537, 0.7395], ["O", 0.0841, 0.6265, 0.4484], ["O", 0.4214, 0.5187, 0.543], ["Zn", 0.681, 0.3058, 0.8268], ["O", 0.6451, 0.0144, 0.4313], ["Zn", 0.1305, 0.6141, 0.1717], ["O", 0.2609, 0.6998, 0.2563], ["O", 0.3867, 0.8485, 0.7725], ["Hf", 0.9886, 0.7689, 0.361], ["O", 0.2407, 0.9961, 0.8765], ["Zn", 0.6424, 0.0265, 0.7905], ["O", 0.5695, 0.275, 0.486], ["O", 0.4315, 0.1874, 0.3258], ["O", 0.4698, 0.6429, 0.322], ["O", 0.2409, 0.0026, 0.6113], ["O", 0.3938, 0.599, 0.7951], ["O", 0.8633, 0.132, 0.1305], ["O", 0.2254, 0.4986, 0.1141], ["O", 0.9724, 0.3678, 0.0718], ["Zn", 0.5638, 0.7126, 0.0613], ["Hf", 0.6003, 0.1537, 0.3425], ["Zn", 0.7992, 0.9792, 0.4637], ["Hf", 0.1372, 0.244, 0.3819], ["O", 0.788, 0.4281, 0.8525], ["Hf", 0.3746, 0.5411, 0.2223], ["O", 0.9818, 0.2072, 0.3074], ["O", 0.2397, 0.4221, 0.6516], ["Zn", 0.4209, 0.4617, 0.7023], ["O", 0.2286, 0.6656, 0.6066], ["O", 0.0537, 0.1965, 0.5679], ["Zn", 0.5628, 0.1133, 0.0298], ["Zn", 0.3053, 0.7829, 0.1137], ["Hf", 0.8668, 0.2984, 0.2061], ["O", 0.1383, 0.2055, 0.989], ["O", 0.8886, 0.0274, 0.5886], ["Zn", 0.027, 0.9239, 0.8506], ["O", 0.0177, 0.9588, 0.013], ["O", 0.4679, 0.0561, 0.5929]]}, "structure_after_r2scan": {"lattice_angstrom": [[11.704, -0.104, 0.078], [-0.104, 11.459, 0.045], [0.078, 0.045, 11.566]], "sites_fractional": [["Zn", 0.7918, 0.7571, 0.9565], ["O", 0.3496, 0.3993, 0.9346], ["O", 0.4941, 0.0988, 0.8172], ["O", 0.8861, 0.1431, 0.8788], ["O", 0.9106, 0.6464, 0.975], ["O", 0.7003, 0.6603, 0.1772], ["O", 0.2936, 0.1961, 0.7663], ["Zn", 0.2111, 0.9581, 0.2852], ["O", 0.6384, 0.7223, 0.9186], ["Zn", 0.3521, 0.0813, 0.4641], ["O", 0.6585, 0.506, 0.3996], ["O", 0.7553, 0.4156, 0.1229], ["O", 0.9923, 0.3188, 0.7701], ["O", 0.552, 0.8438, 0.1783], ["Zn", 0.564, 0.1958, 0.6406], ["O", 0.5851, 0.2801, 0.9616], ["Zn", 0.9736, 0.0532, 0.2396], ["Zn", 0.7105, 0.3644, 0.4691], ["Zn", 0.0572, 0.6612, 0.913], ["Zn", 0.7674, 0.7045, 0.5371], ["O", 0.8473, 0.8942, 0.857], ["Zn", 0.9817, 0.8248, 0.1075], ["Zn", 0.3695, 0.7188, 0.6675], ["Hf", 0.0584, 0.7136, 0.624], ["Zn", 0.983, 0.2664, 0.9394], ["Zn", 0.2482, 0.0742, 0.0345], ["Hf", 0.4218, 0.2575, 0.8807], ["O", 0.2142, 0.2587, 0.221], ["O", 0.5797, 0.0865, 0.1935], ["Hf", 0.9082, 0.1742, 0.7051], ["Hf", 0.9518, 0.4942, 0.4593], ["Zn", 0.8189, 0.8925, 0.6943], ["Zn", 0.2071, 0.2546, 0.6341], ["O", 0.4683, 0.4059, 0.1753], ["Zn", 0.4528, 0.9736, 0.2107], ["Zn", 0.1483, 0.1312, 0.8388], ["Hf", 0.3046, 0.5626, 0.9361], ["O", 0.9007, 0.4407, 0.3058], ["O", 0.6369, 0.6365, 0.6279], ["O", 0.8435, 0.3928, 0.5604], ["Zn", 0.4195, 0.3411, 0.4403], ["O", 0.0005, 0.5444, 0.646], ["Hf", 0.083, 0.0223, 0.5592], ["O", 0.4512, 0.7694, 0.5269], ["Zn", 0.105, 0.4438, 0.7459], ["O", 0.2843, 0.2397, 0.4871], ["Hf", 0.8376, 0.0163, 0.9998], ["O", 0.8697, 0.6467, 0.416], ["O", 0.6751, 0.0267, 0.9562], ["O", 0.8086, 0.8671, 0.1067], ["Zn", 0.8681, 0.4562, 0.7165], ["Zn", 0.555, 0.9076, 0.5415], ["O", 0.0555, 0.9122, 0.2528], ["Hf", 0.2307, 0.5193, 0.5019], ["Hf", 0.3623, 0.0183, 0.7338], ["O", 0.3621, 0.9454, 0.3588], ["O", 0.8881, 0.7557, 0.6358], ["O", 0.0942, 0.7811, 0.7812], ["O", 0.1469, 0.0697, 0.4002], ["Zn", 0.7563, 0.5314, 0.2634], ["O", 0.5148, 0.3331, 0.7427], ["O", 0.0603, 0.852, 0.5051], ["Zn", 0.1511, 0.3443, 0.0879], ["Zn", 0.6147, 0.7282, 0.7612], ["O", 0.6584, 0.7635, 0.4176], ["O", 0.3039, 0.4556, 0.3554], ["O", 0.7262, 0.1833, 0.713], ["O", 0.2079, 0.7221, 0.986], ["Zn", 0.8525, 0.4894, 0.9986], ["Hf", 0.7015, 0.8116, 0.2492], ["Zn", 0.3787, 0.2542, 0.1849], ["O", 0.3001, 0.951, 0.1358], ["O", 0.4103, 0.6434, 0.0649], ["O", 0.6504, 0.8937, 0.687], ["O", 0.395, 0.1687, 0.038], ["Zn", 0.2438, 0.8309, 0.8638], ["O", 0.0998, 0.4042, 0.45], ["O", 0.0002, 0.6915, 0.2066], ["Hf", 0.5525, 0.619, 0.4725], ["O", 0.1462, 0.5276, 0.8776], ["Zn", 0.6022, 0.3835, 0.0895], ["O", 0.7341, 0.2605, 0.3167], ["O", 0.8507, 0.8806, 0.3446], ["Zn", 0.3724, 0.7776, 0.3744], ["O", 0.04, 0.0504, 0.7412], ["O", 0.0828, 0.6282, 0.4453], ["O", 0.4206, 0.506, 0.5334], ["Zn", 0.6802, 0.3132, 0.824], ["O", 0.6461, 0.0124, 0.4303], ["Zn", 0.1305, 0.6112, 0.1802], ["O", 0.2604, 0.7011, 0.2576], ["O", 0.3816, 0.85, 0.7685], ["Hf", 0.9887, 0.7712, 0.3612], ["O", 0.2469, 0.9979, 0.8799], ["Zn", 0.6424, 0.0227, 0.7958], ["O", 0.5714, 0.2741, 0.4916], ["O", 0.4352, 0.1977, 0.3317], ["O", 0.4674, 0.6433, 0.3214], ["O", 0.2395, 0.0084, 0.6118], ["O", 0.3932, 0.5996, 0.7906], ["O", 0.8638, 0.1273, 0.1345], ["O", 0.2251, 0.4999, 0.1144], ["O", 0.9752, 0.3661, 0.0709], ["Zn", 0.5621, 0.7164, 0.0628], ["Hf", 0.6009, 0.1566, 0.3482], ["Zn", 0.7988, 0.9804, 0.4635], ["Hf", 0.1428, 0.2476, 0.3762], ["O", 0.786, 0.4367, 0.8529], ["Hf", 0.3738, 0.5424, 0.2198], ["O", 0.9866, 0.2103, 0.3068], ["O", 0.2381, 0.4223, 0.6487], ["Zn", 0.4209, 0.4624, 0.6975], ["O", 0.2276, 0.6666, 0.6008], ["O", 0.0529, 0.1982, 0.5733], ["Zn", 0.5653, 0.1182, 0.0323], ["Zn", 0.2997, 0.7847, 0.1124], ["Hf", 0.8695, 0.2964, 0.2066], ["O", 0.1398, 0.2045, 0.9871], ["O", 0.8881, 0.0262, 0.5894], ["Zn", 0.0158, 0.9156, 0.8464], ["O", 0.012, 0.953, 0.0076], ["O", 0.4679, 0.0557, 0.5893]]}, "run_times": ["r²SCAN and HSE06 on the channel's crystal in our DFT code (8 atoms): 8 s on 16 vCPUs (Intel Xeon).", "melt, quench and vibrations of the glass with PET-MAD, 6 runs (122 atoms): 1,444 to 3,245 s each on 4 vCPUs (AMD EPYC, Intel Xeon).", "r²SCAN relaxation of the glass in our DFT code, 6 runs (122 atoms): 225 to 778 s each on 16 vCPUs (Intel Xeon).", "levels of the glass in our DFT code, once with HSE06 and twice with dielectric-dependent PBE0, 6 runs (122 atoms): 836 to 1,852 s each on 16 vCPUs (Intel Xeon).", "melt and quench of the insulator on the channel with PET-MAD, 10 runs (295 atoms): 1,008 to 1,310 s each on 16 vCPUs (AMD EPYC, Intel Xeon).", "r²SCAN relaxation of the stack in our DFT code, 10 runs (391 atoms): 294 to 875 s each on 16 vCPUs (Intel Xeon)."]}